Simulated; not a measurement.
{"formula": "Ni5Pd7", "space_group": "C2/m", "property": "magnetocrystalline anisotropy and orbital moments", "method": {"name": "r²SCAN with spin–orbit coupling, in the projected form, by second variation, summed by tetrahedra, without the spins' canting", "program": "dft", "known_error": "On 20 ferromagnetic metals in our tests, given their measured structures and orders, it had the measured easy direction for 16 and the anisotropy constant within a factor of two for 10, but another order can reverse its sign. r²SCAN has no unique form for spins that can tilt. On 60 random magnets with small cells, in the DFT code but with smearing, older PAW data and coarser k-meshes, the spin–orbit part in its multicollinear form, which we trust less, differed from the projected form's by a median of 21%, and had the other sign for 6."}, "notes": ["The anisotropy field is 2K/M, the magnetic hardness is √(K/μ₀M²), and the bound on the energy product is for a coercivity as large as that field.", "The anisotropy is for 0 K, and includes the dipolar energy. We haven't tested the orbital moments against measurements.", "An element's sites are numbered as they come in the structure.", "The remaining notes are on the crystal's structure and ground state.", "r²SCAN can give a metal moments that are too large, or that the real one lacks, and can choose the wrong order."], "values": {"anisotropy_constant_MJ_per_m3": 0.78, "anisotropy_energy_meV_per_magnetic_atom": 0.16, "easy_axis": "[2 0 −3]", "hard_axis": "[0.82 0 1]", "direction_is_clear_of_the_k_point_error": true, "anisotropy_field_T": 3.9, "magnetic_hardness_parameter": 1.96, "bound_on_the_energy_product_kJ_per_m3": 51, "spin_magnetisation_T": 0.51, "orbital_moments_μB": {"spins along [2 0 −3]": {"Ni1": 0.072, "Ni2": 0.069, "Ni3": 0.071, "Pd1": 0.024, "Pd2": 0.024, "Pd3": 0.025, "Pd4": 0.024}, "spins along b": {"Ni1": 0.079, "Ni2": 0.07, "Ni3": 0.066, "Pd1": 0.035, "Pd2": 0.028, "Pd3": 0.026, "Pd4": 0.026}}}, "structure": {"cell": {"a": 13.602, "b": 2.717, "c": 10.763, "beta": 126.01}, "sites": [["Ni", "2a", 0, 0, 0], ["Ni", "4i", 0.0013, 0, 0.2626], ["Ni", "4i", 0.3295, 0, 0.4958], ["Pd", "2c", 0, 0, 0.5], ["Pd", "4i", 0.3305, 0, 0.2496], ["Pd", "4i", 0.345, 0, 0.7461], ["Pd", "4i", 0.3473, 0, 0.011]], "relaxed_in": "r²SCAN", "starting_structure": "a calculated one from the Alexandria database"}, "ground_state": {"method": "r²SCAN", "program": "dft", "energy_above_hull_meV_per_atom": 32, "magnetic_order": "ferromagnetic"}, "notes_on_the_results": {"notes": ["Spin–orbit coupling is added to the collinear state by second variation. In r²SCAN the spin moments within atomic spheres are Ni1 1.10, Ni2 1.11, Ni3 1.09, Pd1 0.29, Pd2 0.27, Pd3 0.29, Pd4 0.27 μB.", "The easiest direction is [2 0 −3]. Spins along b cost 0.157 meV per magnetic atom more, and along [0.82 0 1], the hardest, 0.191. The barrier between the first two is K = 0.78 MJ/m³, to within about 0.04 from the k-points and how they are summed.", "In meV per magnetic atom, the energy along b less that along [2 0 −3] is made of +0.148 from spin–orbit coupling in second variation with smearing, +0.012 from removing the smearing and −0.004 from the dipolar fields between the atoms (without a sample's shape). Half the change in each element's spin–orbit energy is Ni +0.003, Pd +0.153. That splits what two elements cause together equally between them, and would add up to the first part if second order were exact.", "Orbital moments are means over a site's atoms, projected on orthogonalised (Löwdin) atomic orbitals, in second variation, and positive where parallel to the atom's spin.", "The dipolar part is summed over the spin density of the run without spin–orbit coupling. It leaves out each atom's field on itself, taking an atom to be all the points that lie nearest to it. With touching spheres as the atoms, it would be −0.003 meV per magnetic atom, in place of −0.004.", "In its projected form, r²SCAN sees the spin density only along the direction that is being tested, so a tilt of the spins away from that direction has no exchange field. Symmetry lets the spins cant when they lie along some of these directions. The projected form leaves out the energy of that canting, which can exceed the whole anisotropy, and reverse its sign.", "The finest k-mesh has 2,400 points. The directions' energies are summed on it by tetrahedra, which have no smearing but converge more slowly with the k-mesh. The density, the spin and orbital moments and the elements' shares have a Gaussian smearing of 0.1 eV. The PAW data and the cutoff, of 528 eV, are the defaults of the DFT code."]}, "run_times": {"this_property": ["r²SCAN single point (12 atoms, 300 k-points, spin-polarised): 2.4 min on 8 vCPUs (Intel Xeon).", "NumPy and SciPy, dipolar sum over the spin density: 12 s on 8 vCPUs (Intel Xeon).", "r²SCAN single point with force-theorem magnetic anisotropy, continued from the converged state (12 atoms, 300 k-points, 2,400-point k-mesh for the non-self-consistent bands, spin-polarised): 20 min on 8 vCPUs (Intel Xeon).", "Together these used 3.0 vCPU-hours."]}}